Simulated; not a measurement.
{"formula": "HfO2", "space_group": "Pca2_1", "property": "large polarons", "method": {"name": "r²SCAN, by Fröhlich's model and Feynman's solution of it, from the band masses, the Born charges and the vibrations at Γ", "program": "dft", "known_error": "In our tests on six simple semiconductors and halides, the electrons' coupling lay within 20% of the value that follows from measurements in five (listed by Devreese, arXiv:cond-mat/0004497) and was half of it in CuCl (whose measured phonon we took from memory), and holes, edges of d or f bands and compounds of Pb, Bi or Po weren't tested."}, "notes": ["Spin–orbit coupling is left out. Where an edge is made of the levels of Hf, other than s levels, it can change that carrier's mass severalfold, and the other values change with the mass.", "Masses are in electron masses, at the polar phonons' energy from each band edge, and α is the Fröhlich coupling. The model leaves out short-range forces, which can trap a carrier whatever its α.", "Here k is in the reciprocal vectors of the cell that is given.", "The remaining notes are on the crystal's structure and ground state.", "The gap in r²SCAN is typically 20 to 30% too narrow, by our tests."], "structure": {"cell": {"a": 5.247, "b": 5.03, "c": 5.059}, "sites": [["Hf", "4a", 0.0325, 0.233, 0], ["O", "4a", 0.133, 0.43, 0.3604], ["O", "4a", 0.2321, 0.9612, 0.7499]], "relaxed_in": "r²SCAN", "starting_structure": "a calculated one from the Materials Project"}, "values": {"electron_frohlich_coupling": 3.39, "electron_polaron_binding_meV": 271, "electron_polaron_mass_m_e": 5.4, "hole_frohlich_coupling": 3.36, "hole_polaron_binding_meV": 268, "hole_polaron_mass_m_e": 5.4, "mean_longitudinal_polar_phonon_meV": 76}, "ground_state": {"method": "r²SCAN", "program": "dft", "energy_above_hull_meV_per_atom": 20, "magnetic_order": "none"}, "notes_on_the_results": {"notes": ["ε∞ is 4.70 and ε₀ is 21.7, and 1/ε∞ − 1/ε₀, as a mean over directions, is 0.167. The longitudinal polar modes that screen most lie between 56 and 95 meV.", "Electrons, at a point near k = (0.26, 0.5, 0.36): the conductivity mass is 2.4, and α uses ⟨√m⟩² = 2.3. Summed over the polar modes, α is 3.39, and with a mean phonon of 76 meV the length √(ħ/2mω) is 4.7 Å. The polaron is bound by 271 meV, and its mass is 5.4. By direction and band, the masses run from about 1.3 to 4.7 or more, so one mass stands for them only roughly. So heavy a carrier, with so short a length, may really be a small polaron, which this model doesn't describe. Another valley at a point near k = (0.02, 0.5, 0), 0.12 eV further from the gap, is left out.", "Holes, at Γ: the conductivity mass is 2.3, and α uses ⟨√m⟩² = 2.2. Summed over the polar modes, α is 3.36, and with a mean phonon of 76 meV the length √(ħ/2mω) is 4.7 Å. The polaron is bound by 268 meV, and its mass is 5.4. With the band's anisotropy, the coupling adds to the polaron's mass, to first order, as α = 3.98 would in a round band. By direction and band, the masses run from about 1.1 to 6.1 or more, so one mass stands for them only roughly. So heavy a carrier, with so short a length, may really be a small polaron, which this model doesn't describe. The band is no ellipsoid, and by a rough estimate its warping could change the polaron's mass by a tenth to a fifth. Another valley at a point near k = (0.09, 0.5, 0), 0.10 eV further from the gap, is left out.", "Each band within 0.12 eV of an edge is calculated out to 0.4 Å⁻¹ from it, and interpolated smoothly between the calculated directions. The conductivity mass is from the carriers' mean squared speed in those bands, by Boltzmann's weights. Their kT is set to two fifths of the phonons' energy, so that a parabolic band's current would be carried at that energy.", "For the coupling and the range of masses, a band is taken as a parabola in each direction, which understates α and the polaron's mass where it flattens further out. Where it doesn't reach the phonons' energy, the parabola is fitted where it comes nearest to that, and is rough. In the coupling, a split-off band counts by its Boltzmann factor at 300 K, or is left out if it's over 0.04 eV away and flat in some direction. A polaron's mass is the conductivity mass times the factor that Feynman's whole solution gives for the ellipsoid that best fits its band.", "The remaining notes are on the crystal's structure and ground state.", "The crystal lies 20 meV per atom above another structure of this formula, a measured one (COD 1528988) in space group P2_1/c."]}, "run_times": {"this_property": ["r²SCAN DFPT Γ-point phonons, permittivity and Born charges with their ground state (12 atoms, 96 k-points): 3.4 min on 16 vCPUs (AMD EPYC).", "r²SCAN single point with band energies (12 atoms, 96 k-points, bands at 197 k-points): 12 s on 16 vCPUs (AMD EPYC).", "r²SCAN single point with band energies, 10 runs (12 atoms, 96 k-points): from 16 s (bands at 17 k-points) to 44 s (bands at 6 k-points) on 4 vCPUs, summing to 4.0 min.", "Together these used 73 vCPU-minutes."]}}